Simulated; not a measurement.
{"material": "amorphous SiO₂/largely crystalline HfO₂ with an oxide layer of P, at 10.9×10¹⁴ cations/cm²", "family": "thinner and thicker dipole layers between amorphous silica and largely crystalline hafnia", "design": {"dopant": "P", "codopant": null, "share": 50, "cations": 12}, "added_cations_1e14_per_cm2": {"P": 10.88}, "method": "Learned potentials made this structure. NEP89 quenched the two films, and PET-MAD relaxed them, and then, with every mass set to 25 u, melted the middle of the stack at 5000 K, held it at 3200 K for 4.5 ps, cooled it to 1400 K in 9 ps and then to 100 K, and relaxed it. r²SCAN at 500 eV (PAW, Γ point, dipole correction) then relaxed it for up to 12 steps, towards 0.12 eV/Å. Atoms tagged 0 stayed where the potentials put them, and those tagged 2 moved as one body. The undoped stacks' and crystalline oxides' values were calculated beforehand in the DFT code, with the same PAW files. A threshold shift is the vacuum step of a blank, which is the same stack with a layer of HfO₂, less this stack's. In trials with P alone, at eight cations a cell, no chain of bonds joined the silica to the hafnia in 3 of 16 cells. The shift of such a cell is that of two separate faces with the oxide between them, and not of a bonded gate stack. The blank's layer has as many cations as this one. What HSE06 adds to the blank is taken from a blank with eight. No cell was tested for whether bonds still join the silica to the hafnia.", "check_against_measurements": "At this dose the method failed its check. With La, Al and Y, mean shifts from the blank were 0.37 V off, where predicting no shift gives 0.29, though the three came out in the measured order. From the stack with no layer, which wasn't the check's zero, they were 0.20 V off. The measured values were interpolated or scaled from other doses, and the other elements and quantities are unchecked at this one. No measured shift was compared for P.", "limits": "There is no silicon channel, gate metal or fixed charge, and the layer was put at the interface by hand. The potentials have no explicit long-range electrostatics. PET-MAD's energies favour large dipoles more than r²SCAN's do, so it probably exaggerates differences between layers. The slab's free faces can set its gap. The melt's height is fixed by an assumed volume for each oxide, which the added thickness mostly repeats.", "note": "This is one small glass. Its step scatters from glass to glass by 0.6 to 1.2 V, depending on the layer, so only the mean of many is a prediction. A state's shares are as the DFT code divides it among the atoms, and another division would give other shares.", "zero_of_the_shifts": "The blank only adds HfO₂ to HfO₂, which should shift nothing, yet its vacuum step lies 0.41 ± 0.05 V from that of the stack with no layer, for an unknown cause. So the zero of these shifts is unsure by about that much, and those from the blank were mostly more negative than the measured ones.", "threshold_shift_of_all_cells_V": {"mean": -1.039, "standard_error": 0.156, "cells": 119, "mean_from_the_stack_with_no_layer": -0.634}, "r2SCAN": {"vacuum_step_hafnia_less_silica_eV": -3.707, "slab_gap_eV": 2.152, "highest_filled_state_shares": {"O": 0.94, "Si": 0.06, "Hf": 0.0, "P": 0.0}, "lowest_empty_state_shares": {"O": 0.4, "Si": 0.0, "Hf": 0.6, "P": 0.0}, "threshold_shift_V": 1.903, "largest_force_left_eV_per_angstrom": 0.035, "dopants": {"P": {"effective_coordination_number": 3.76, "oxygen_bond_angstrom": 1.533, "share_of_its_oxygens_on_Si": 0.14, "share_of_its_oxygens_on_Hf": 0.43}}, "Si_O_Si_bridges": 46, "oxygens_on_one_Si": 5, "O_O_bonds": 0}, "structure_from_the_learned_potentials": {"cell_angstrom": [10.5, 10.5, 32.0], "elements": "O O Si O O O O O O Si Si O Si Si Si O O O Si O O O Si O O O Si Si O O Si O O O Si O Si O O Si O O O O O Si O Si O Si Si O O Si Si Si O O O O O Si O O O O Si Si O O O O Hf Hf O Hf O O Hf O Hf O O Hf Hf O Hf O Hf O O O O O O Hf O O O O O Hf O Hf O O Hf Hf O O Hf O O O O O O O O O Hf O O O O Hf O O Hf Hf Hf O O Hf O Hf Hf O O O O O Hf O O O O P O O O P O P O O O O P O P O O O O O O P O O O O O O P P P O O O O O P P P O", "tags": "100001000111110101000100000111101001000111011101100111001001000100101010111212121111222121222211111122111121212122212122121122121111222222221122111111111111111111111111111111111111111111", "positions_angstrom": [[5.308, 4.609, 10.05], [2.27, 1.735, 8.298], [4.449, 5.534, 6.101], [8.019, 7.15, 5.108], [8.524, 3.012, 6.333], [0.201, 5.305, 12.926], [5.318, 6.712, 5.36], [0.569, 9.319, 8.548], [6.514, 10.289, 7.598], [3.026, 0.818, 9.433], [2.209, 7.919, 11.688], [5.704, 8.413, 9.475], [1.359, 2.408, 14.095], [2.236, 0.385, 12.183], [6.81, 8.898, 8.416], [10.329, 2.836, 14.44], [5.598, 1.404, 5.735], [8.316, 9.064, 9.048], [6.651, 0.181, 6.0], [6.735, 7.722, 7.306], [9.37, 0.597, 7.752], [3.786, 0.576, 12.586], [8.494, 4.187, 7.445], [1.124, 5.967, 8.224], [9.398, 8.479, 6.799], [2.342, 7.92, 7.077], [1.857, 1.486, 6.711], [9.215, 4.019, 10.186], [4.521, 0.958, 10.112], [1.998, 4.974, 10.823], [7.228, 2.778, 12.132], [7.057, 4.287, 8.146], [10.434, 3.331, 11.234], [2.818, 5.676, 6.007], [5.484, 4.293, 8.49], [1.968, 3.502, 13.086], [4.62, 2.615, 6.233], [8.17, 0.663, 5.564], [8.886, 5.684, 7.029], [5.335, 8.099, 11.018], [1.73, 9.385, 12.037], [6.105, 6.754, 11.497], [1.88, 10.378, 6.479], [3.77, 7.8, 11.363], [10.099, 5.485, 10.165], [1.06, 5.94, 9.828], [4.791, 5.529, 7.696], [1.045, 4.24, 11.923], [5.701, 9.519, 11.706], [1.972, 9.331, 7.712], [1.638, 6.504, 6.757], [7.906, 5.124, 10.413], [1.325, 1.01, 13.357], [6.46, 5.212, 11.071], [9.27, 1.555, 6.429], [6.573, 7.714, 5.686], [1.385, 7.414, 10.415], [0.367, 1.914, 6.152], [4.869, 4.063, 5.501], [6.223, 1.529, 12.105], [4.868, 2.918, 7.835], [9.285, 6.987, 6.147], [3.149, 9.836, 8.704], [6.418, 4.173, 12.321], [9.59, 3.572, 8.473], [6.321, 9.27, 5.214], [5.089, 0.525, 11.612], [9.541, 9.507, 8.055], [2.025, 1.016, 10.704], [3.066, 2.214, 5.914], [8.165, 2.754, 10.828], [0.346, 6.641, 5.756], [4.742, 9.984, 22.773], [8.77, 4.246, 22.783], [10.012, 0.382, 23.063], [3.191, 0.771, 25.355], [6.667, 0.644, 23.25], [8.44, 9.863, 24.876], [5.131, 4.807, 22.698], [6.689, 7.458, 26.889], [0.42, 6.532, 17.332], [10.208, 6.88, 19.151], [4.771, 3.156, 21.682], [6.998, 7.048, 21.505], [10.19, 6.019, 25.366], [3.186, 4.645, 26.839], [8.444, 3.354, 26.462], [0.977, 8.258, 21.729], [4.942, 8.606, 26.46], [6.789, 5.975, 23.229], [1.442, 7.135, 25.073], [4.939, 1.889, 25.069], [4.941, 7.137, 25.071], [3.188, 9.895, 26.823], [6.366, 8.663, 22.512], [8.32, 9.733, 22.845], [6.179, 8.779, 16.901], [1.156, 8.454, 17.009], [2.187, 5.978, 17.985], [8.512, 5.538, 21.207], [10.189, 7.457, 26.889], [3.191, 6.018, 25.366], [3.259, 5.396, 23.199], [10.276, 6.749, 21.075], [3.401, 8.601, 22.262], [10.327, 5.703, 23.099], [6.69, 6.021, 25.363], [3.28, 6.077, 19.529], [10.194, 2.204, 26.882], [8.592, 2.859, 16.106], [8.441, 8.609, 26.461], [3.837, 4.22, 19.479], [8.446, 4.613, 24.883], [1.445, 1.889, 25.064], [1.436, 9.86, 24.875], [5.245, 6.118, 21.102], [6.693, 9.901, 26.832], [4.821, 0.691, 21.234], [4.946, 9.862, 24.876], [10.195, 4.647, 26.84], [1.259, 1.172, 22.29], [3.19, 2.201, 26.889], [10.44, 3.106, 22.76], [4.235, 1.108, 18.484], [4.936, 4.611, 24.883], [4.94, 3.354, 26.464], [2.194, 2.802, 21.533], [6.691, 4.648, 26.834], [6.421, 1.936, 21.59], [1.523, 4.498, 22.637], [3.669, 2.418, 20.038], [8.87, 8.03, 22.039], [8.439, 7.138, 25.072], [10.192, 0.77, 25.356], [6.69, 2.207, 26.885], [1.441, 8.604, 26.46], [6.69, 0.772, 25.357], [3.193, 7.455, 26.892], [10.19, 9.899, 26.831], [8.442, 1.888, 25.069], [1.558, 5.611, 20.95], [3.039, 0.697, 23.272], [1.443, 3.353, 26.462], [1.441, 4.609, 24.881], [2.043, 10.319, 20.958], [7.542, 0.022, 21.07], [10.286, 4.413, 17.228], [4.835, 7.916, 17.042], [9.013, 0.648, 14.84], [9.11, 7.038, 16.378], [8.015, 2.685, 13.619], [9.27, 1.736, 19.795], [9.802, 7.372, 13.975], [8.586, 6.853, 14.969], [6.282, 10.344, 18.908], [0.152, 1.486, 20.26], [6.048, 2.283, 19.529], [7.517, 8.077, 14.77], [8.949, 2.087, 14.65], [6.365, 1.585, 17.057], [6.17, 8.656, 15.253], [2.766, 8.088, 19.946], [5.026, 7.441, 15.523], [6.928, 3.446, 22.834], [5.681, 9.804, 14.536], [2.21, 2.514, 18.201], [2.429, 9.39, 14.956], [1.758, 1.778, 17.005], [4.829, 6.93, 18.151], [8.4, 2.373, 20.868], [3.627, 8.886, 17.159], [8.74, 0.354, 19.08], [1.769, 7.148, 13.106], [1.009, 6.076, 15.244], [5.736, 1.307, 18.335], [2.232, 9.307, 16.387], [9.673, 3.074, 17.177], [0.157, 1.847, 16.993], [8.026, 5.586, 14.538], [9.06, 2.755, 18.594], [2.021, 0.251, 17.106], [2.14, 2.304, 15.594], [0.611, 6.458, 13.849], [7.549, 9.925, 19.655], [2.297, 8.807, 21.197], [7.631, 8.44, 19.688]]}, "structure_after_r2SCAN": {"cell_angstrom": [10.5, 10.5, 32.0], "elements": "O O Si O O O O O O Si Si O Si Si Si O O O Si O O O Si O O O Si Si O O Si O O O Si O Si O O Si O O O O O Si O Si O Si Si O O Si Si Si O O O O O Si O O O O Si Si O O O O Hf Hf O Hf O O Hf O Hf O O Hf Hf O Hf O Hf O O O O O O Hf O O O O O Hf O Hf O O Hf Hf O O Hf O O O O O O O O O Hf O O O O Hf O O Hf Hf Hf O O Hf O Hf Hf O O O O O Hf O O O O P O O O P O P O O O O P O P O O O O O O P O O O O O O P P P O O O O O P P P O", "tags": "100001000111110101000100000111101001000111011101100111001001000100101010111212121111222121222211111122111121212122212122121122121111222222221122111111111111111111111111111111111111111111", "positions_angstrom": [[5.354, 4.615, 10.061], [2.27, 1.735, 8.298], [4.449, 5.534, 6.101], [8.019, 7.15, 5.108], [8.524, 3.012, 6.333], [0.355, 5.186, 12.829], [5.318, 6.712, 5.36], [0.569, 9.319, 8.548], [6.514, 10.289, 7.598], [3.056, 0.818, 9.41], [2.32, 7.882, 11.621], [5.702, 8.396, 9.458], [1.489, 2.374, 13.959], [2.318, 0.333, 12.146], [6.81, 8.898, 8.416], [10.467, 2.823, 14.324], [5.598, 1.404, 5.735], [8.315, 9.061, 9.052], [6.651, 0.181, 6.0], [6.735, 7.722, 7.306], [9.37, 0.597, 7.752], [3.861, 0.542, 12.56], [8.494, 4.187, 7.445], [1.124, 5.967, 8.224], [9.398, 8.479, 6.799], [2.342, 7.92, 7.077], [1.857, 1.486, 6.711], [9.28, 3.971, 10.156], [4.562, 0.942, 10.083], [2.118, 4.909, 10.701], [7.291, 2.754, 12.097], [7.057, 4.287, 8.146], [10.539, 3.214, 11.128], [2.818, 5.676, 6.007], [5.484, 4.293, 8.49], [2.113, 3.406, 12.913], [4.62, 2.615, 6.233], [8.17, 0.663, 5.564], [8.886, 5.684, 7.029], [5.425, 8.073, 11.003], [1.829, 9.331, 11.996], [6.229, 6.75, 11.488], [1.88, 10.378, 6.479], [3.877, 7.738, 11.351], [10.195, 5.427, 10.243], [1.121, 5.907, 9.804], [4.791, 5.529, 7.696], [1.162, 4.136, 11.763], [5.773, 9.503, 11.683], [1.972, 9.331, 7.712], [1.638, 6.504, 6.757], [7.981, 5.087, 10.386], [1.407, 0.928, 13.342], [6.542, 5.198, 11.047], [9.27, 1.555, 6.429], [6.573, 7.714, 5.686], [1.466, 7.374, 10.383], [0.367, 1.914, 6.152], [4.869, 4.063, 5.501], [6.269, 1.524, 12.07], [4.868, 2.918, 7.835], [9.285, 6.987, 6.147], [3.149, 9.836, 8.704], [6.517, 4.165, 12.313], [9.59, 3.572, 8.473], [6.321, 9.27, 5.214], [5.15, 0.507, 11.565], [9.541, 9.507, 8.055], [2.076, 1.008, 10.702], [3.066, 2.214, 5.914], [8.24, 2.722, 10.816], [0.346, 6.641, 5.756], [5.047, 10.0, 22.479], [9.062, 4.241, 22.491], [10.309, 0.396, 22.785], [3.49, 0.782, 25.064], [6.953, 0.679, 22.969], [8.739, 9.874, 24.585], [5.43, 4.85, 22.401], [6.988, 7.468, 26.598], [0.619, 6.582, 17.11], [10.446, 6.951, 18.941], [5.056, 3.204, 21.395], [7.305, 7.069, 21.216], [10.489, 6.029, 25.075], [3.485, 4.655, 26.548], [8.742, 3.365, 26.171], [1.294, 8.275, 21.484], [5.24, 8.616, 26.169], [7.089, 6.013, 22.948], [1.74, 7.146, 24.782], [5.238, 1.9, 24.778], [5.24, 7.148, 24.78], [3.487, 9.906, 26.532], [6.673, 8.683, 22.235], [8.612, 9.764, 22.553], [6.438, 8.747, 16.681], [1.423, 8.47, 16.816], [2.387, 5.957, 17.725], [8.812, 5.55, 20.943], [10.488, 7.468, 26.598], [3.489, 6.029, 25.075], [3.552, 5.42, 22.916], [10.576, 6.776, 20.835], [3.724, 8.62, 21.947], [10.618, 5.699, 22.832], [6.988, 6.032, 25.072], [3.525, 6.088, 19.204], [10.493, 2.215, 26.591], [8.782, 2.919, 16.002], [8.739, 8.619, 26.17], [4.151, 4.253, 19.19], [8.744, 4.624, 24.592], [1.743, 1.899, 24.773], [1.735, 9.871, 24.584], [5.561, 6.143, 20.821], [6.992, 9.911, 26.541], [5.099, 0.725, 20.96], [5.245, 9.872, 24.586], [10.494, 4.658, 26.549], [1.556, 1.188, 22.014], [3.489, 2.212, 26.598], [10.746, 3.115, 22.495], [4.53, 1.168, 18.191], [5.235, 4.622, 24.592], [5.239, 3.365, 26.173], [2.498, 2.815, 21.269], [6.99, 4.658, 26.543], [6.686, 1.98, 21.322], [1.826, 4.511, 22.351], [3.948, 2.458, 19.744], [9.17, 8.068, 21.764], [8.738, 7.148, 24.78], [10.491, 0.78, 25.065], [6.989, 2.218, 26.594], [1.74, 8.615, 26.169], [6.989, 0.782, 25.066], [3.492, 7.466, 26.601], [10.489, 9.909, 26.54], [8.741, 1.899, 24.778], [1.832, 5.616, 20.676], [3.343, 0.704, 22.992], [1.742, 3.364, 26.171], [1.74, 4.62, 24.59], [2.331, 10.334, 20.677], [7.792, 0.046, 20.793], [10.498, 4.474, 17.086], [5.059, 7.951, 16.777], [9.18, 0.649, 14.847], [9.314, 7.183, 16.213], [8.113, 2.622, 13.571], [9.548, 1.767, 19.596], [9.947, 7.283, 13.784], [8.766, 6.856, 14.833], [6.566, 10.381, 18.623], [0.436, 1.502, 20.028], [6.355, 2.31, 19.255], [7.702, 8.053, 14.508], [9.093, 2.071, 14.571], [6.656, 1.614, 16.767], [6.415, 8.725, 15.021], [3.035, 8.102, 19.654], [5.198, 7.566, 15.237], [7.2, 3.492, 22.57], [6.017, 9.956, 14.4], [2.441, 2.518, 18.048], [2.71, 9.429, 14.782], [1.962, 1.803, 16.845], [5.039, 6.91, 17.836], [8.703, 2.372, 20.713], [3.881, 8.945, 16.991], [9.018, 0.413, 18.841], [1.917, 7.067, 13.021], [1.135, 6.015, 15.112], [6.033, 1.35, 18.045], [2.484, 9.348, 16.206], [9.888, 3.138, 17.028], [0.367, 1.903, 16.876], [8.205, 5.543, 14.571], [9.301, 2.838, 18.466], [2.215, 0.278, 16.936], [2.32, 2.348, 15.446], [0.75, 6.362, 13.702], [7.824, 9.962, 19.373], [2.593, 8.825, 20.909], [7.919, 8.478, 19.401]]}, "run_times": ["melt and quench of 2 cells with the learned potential PET-MAD, 64 runs (186 atoms): 3,452 to 8,199 s each on 4 vCPUs (AMD EPYC, Intel Xeon).", "r²SCAN relaxation, 126 runs (186 atoms): 158 to 898 s each on 16 vCPUs (AMD EPYC, Intel Xeon).", "HSE06 single point, 4 runs (186 atoms): 742 to 1,096 s each on 16 vCPUs (AMD EPYC)."]}